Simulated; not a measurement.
{"formula": "Sr2TiGeO6", "space_group": "Fm-3m", "property": "refractive index and optical absorption", "method": {"name": "r²SCAN by independent particles, moved to HSE06's gap, without excitons, local fields, phonons or spin–orbit coupling", "program": "dft", "known_error": "In our tests on 54 crystals with direct gaps over 1.2 eV, it missed the refractive index measured below the gap by 3% on average, while Abbe numbers were about a quarter too high, and absorption near the edge was often only half the measured."}, "notes": ["The onsets share the error of HSE06's gap. In our tests on 35 oxides of early transition metals to which it gave over 4 eV, HSE06's gap was always wider than the measured one, mostly an edge of absorption, by 1.0 eV on average.", "The remaining notes are on the crystal's structure and ground state.", "In a wide-gap oxide of Ti, V, Nb, Ta, Mo or W, the gap in r²SCAN is typically 0 to 15% below the measured edge of absorption, by our tests."], "values": {"refractive_index_at_long_wavelengths": 2.08, "electronic_permittivity": 4.31, "refractive_index_at_589_nm": 2.13, "abbe_number": 28, "onset_of_direct_absorption_at_1_per_μm_eV": 4.52, "onset_above_band_gap_eV": 0.13, "onset_of_direct_absorption_at_10_per_μm_eV": 5.01, "direct_absorption_at_589_nm_per_μm": 0, "efficiency_of_an_ideal_solar_cell_0.5_μm_thick_by_direct_absorption_percent": 0.0}, "structure": {"cell": {"a": 7.705}, "sites": [["Sr", "8c", 0.25, 0.25, 0.25], ["Ti", "4a", 0, 0, 0], ["Ge", "4b", 0.5, 0.5, 0.5], ["O", "24e", 0.2539, 0, 0]], "relaxed_in": "r²SCAN", "starting_structure": "a calculated one from the Alexandria database"}, "ground_state": {"method": "r²SCAN", "program": "dft", "energy_above_hull_meV_per_atom": 9, "magnetic_order": "none"}, "notes_on_the_results": {"notes": ["Every transition is moved up by 1.23 eV, which makes the least direct gap 4.40 eV, as in HSE06. That is also its band gap.", "The transition across r²SCAN's least direct gap, at Γ, is forbidden or nearly so: its Kane energy 2|p|²/m is under 0.01 eV. The first transition at that point whose mean Kane energy is 1 eV or more lies 0.66 eV higher.", "Up to 11 eV, the mean ε₂, smoothed, has peaks of 6.2 at 5.7 eV and 5.1 at 10.4 eV."]}, "run_times": {"this_property": ["HSE06 single point (10 atoms, 4×4×4 k-mesh): 20 s on 16 vCPUs (Intel Xeon).", "r²SCAN single point with independent-particle optics, 2 runs (10 atoms, 5×5×5 k-mesh): 8 s (1 k-point for the optics, 31 empty bands) and 34 s (42 empty bands) on 4 vCPUs (AMD EPYC).", "Together these used 8.1 vCPU-minutes."]}}